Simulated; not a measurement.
{"formula": "InAlAs2", "space_group": "I-42d", "property": "Pockels effect", "method": {"name": "r²SCAN perturbation theory for χ⁽²⁾, the Raman tensors and the Born charges, and r²SCAN+rVV10 finite displacements for the vibrations at Γ, in a clamped cell at 0 K and at low optical frequency", "program": "The DFT code, with our own scripts for combining those by Veithen, Gonze and Ghosez's formula", "known_error": "In our tests on three crystals whose gaps in r²SCAN are under 1.5 eV, CdSe's r was 0.9 times the measured one, GaAs's 1.4 times, and CuCl's had the wrong sign."}, "notes": ["r is in Voigt's notation, with x, y and z along a, b and c. Symmetry gives the entries that aren't listed, and all change sign in the inverted crystal.", "Each largest value is over all polarisations of the light and directions of the field. The field's sense, which isn't given, is the one that makes r positive, and its parts' signs follow that.", "A field E changes the refractive index n by −n³rE/2.", "The remaining notes are on the crystal's structure and ground state.", "The gap in r²SCAN+rVV10 is typically 20 to 30% too narrow, by our tests."], "values": {"largest_r_pm_per_V": 2.38, "largest_n3r_pm_per_V": 73.2, "largest_n3r_over_the_permittivity_along_the_field_pm_per_V": 5.96, "of_the_largest_r": {"light_polarised": "at θ = 59° from z and φ = 45° from x", "field": "at θ = 47° from z and φ = 45° from x", "electrons_part_pm_per_V": 3.03, "ions_part_pm_per_V": -0.65, "clamped_permittivity_along_the_field": 12.3, "vibrations_that_give_most": [{"frequency_cm-1": 220, "part_pm_per_V": -0.33, "kinetic_energy": "72% on As and 27% on In"}, {"frequency_cm-1": 93, "part_pm_per_V": 0.25, "kinetic_energy": "48% on As, 33% on In and 19% on Al"}, {"frequency_cm-1": 348, "part_pm_per_V": -0.22, "kinetic_energy": "77% on Al and 23% on As"}]}, "r_pm_per_V": {"r63": -2.22, "r41": -1.97}, "electrons_parts_pm_per_V": {"r63": -2.6, "r41": -2.67}, "ions_parts_pm_per_V": {"r63": 0.39, "r41": 0.7}, "refractive_indices_for_light_polarised": {"across c": 3.141, "along c": 3.103}}, "structure": {"cell": {"a": 5.871, "c": 11.693}, "sites": [["In", "4a", 0, 0, 0], ["Al", "4b", 0, 0, 0.5], ["As", "8d", 0.2761, 0.25, 0.125]], "relaxed_in": "r²SCAN+rVV10", "starting_structure": "a calculated one from the Alexandria database"}, "ground_state": {"method": "r²SCAN+rVV10", "program": "dft", "energy_above_hull_meV_per_atom": 0, "magnetic_order": "none"}, "notes_on_the_results": {"notes": ["The electrons' response keeps r²SCAN's own gap, which is about 1.4 eV on its k-mesh, though a mesh can miss the band edges. The cell is clamped, as above its acoustic resonances, so the part that a piezoelectric strain adds is left out.", "The product n³r is largest for about the same light and field as r.", "The ratio of n³r to the clamped permittivity along the field is largest for about the same light and field as r.", "The remaining notes are on the crystal's structure and ground state.", "An estimate puts this formula's other structure higher. It rests on a stored DFT result in the DFT code's r²SCAN, shifted by a fit to the scale of the DFT code's r²SCAN+rVV10. Only the shift depends on a structure that a learned potential relaxed."]}, "run_times": {"this_property": ["r²SCAN DFPT Raman tensors and χ⁽²⁾ with their ground state, 2 runs (8 atoms): 37 min (4×4×4 k-mesh, 640-point k-mesh for the field's response in a reduced basis) and 72 min (6×6×6 k-mesh, 1,200-point k-mesh for the field's response in a reduced basis) on 16 vCPUs.", "r²SCAN+rVV10 finite-difference Γ-point phonons with their ground state (8 atoms, 147 k-points): 80 s on 16 vCPUs (AMD EPYC).", "r²SCAN DFPT permittivity and Born charges with their ground state (8 atoms, 147 k-points, 1,120-point k-mesh for the field's response in a reduced basis): 9.2 min on 16 vCPUs (AMD EPYC).", "Together these used 32 vCPU-hours."]}}